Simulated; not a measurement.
{"formula": "Mg8IrZn2", "space_group": "Imm2", "property": "optical response and colour of a metal", "method": {"name": "r²SCAN", "program": "dft", "known_error": "In our tests on 21 metals, its reflectance near 633 nm missed the measured one by 4 percentage points in the median, but by 19 to 28 in copper, TiN and AuAl₂, and in an earlier test by 38 in VN."}, "notes": ["The spectrum is that of independent particles, without local fields or spin–orbit coupling. The free electrons' damping isn't calculated, but taken as 0.1 eV. The transitions between bands are smeared by 0.1 eV, and their lifetimes, which would smooth peaks and dips, are left out.", "A reflectance is a flat surface's at normal incidence, and the colour is that of its mirror reflection in daylight. They and ε are means over polarisations. The film is free-standing and has that mean ε, and the sunlight is AM1.5G. The sphere is far smaller than the wavelength, and a value for a range is a mean over photon energy.", "The lowest plasmon is taken as the first energy at which ε₁ rises through zero with an ε₂ under 2, or under 5 if that zero is sharp. The strongest peak of energy loss can lie far higher. Over 8 eV ε₁ often grazes zero, so the plasmon can be many eV wide, and another zero could have counted. Its energy hasn't been tested against measurement."], "structure": {"cell": {"a": 4.514, "b": 14.175, "c": 6.639}, "sites": [["Mg", "2a", 0, 0, 0], ["Mg", "2b", 0, 0.5, 0.1707], ["Mg", "4d", 0, 0.1544, 0.6345], ["Mg", "4d", 0, 0.1992, 0.1305], ["Mg", "4d", 0, 0.3982, 0.8074], ["Ir", "2a", 0, 0, 0.4016], ["Zn", "4d", 0, 0.3412, 0.4092]], "relaxed_in": "r²SCAN", "starting_structure": "a calculated one from the Alexandria database"}, "values": {"unscreened_plasma_energy_of_free_electrons_eV": 5.45, "least_unscreened_plasma_energy_over_polarisations_eV": 4.65, "polarisation_of_plasmon_and_onset": "along a", "lowest_plasmon_eV": 12.22, "interband_onset_eV": null, "reflectance_percent": {"450 nm": 70, "550 nm": 72, "633 nm": 74, "650 nm": 73}, "permittivity_at_633_nm": {"ε1": -18, "ε2": 21}, "interband_ε2": {"0.5 eV": 108, "0.75 eV": 61, "1 eV": 40, "1.25 eV": 29, "1.5 eV": 28, "2 eV": 19, "3 eV": 9.4, "5 eV": 2.7}, "plasmonic_quality_−ε1/ε2_at_633_nm": 0.87, "colour_CIELAB": {"L*": 88, "a*": 1, "b*": 1, "C*": 2}, "sunlight_absorbed_by_an_opaque_piece_percent": 25, "daylight_through_a_10_nm_film_percent": 22, "width_of_hyperbolic_range_eV": 0.0, "absorption_of_a_small_sphere_in_water_um2_per_um3": {"400 to 700 nm": 13, "700 to 1350 nm": 3.4}, "mean_interband_ε2_from_800_to_2500_nm": 47}, "ground_state": {"method": "r²SCAN", "program": "dft", "energy_above_hull_meV_per_atom": 54, "magnetic_order": "none"}, "notes_on_the_results": {"notes": ["The free electrons' plasma energy is 5.45 eV (5.9 along a, 4.6 along b and 5.7 along c). The plasmon is given for light polarised along a, where the crystal conducts best. With the transitions between bands, the lowest plasmon lies at 12.22 eV, where that polarisation's ε₁ rises through zero and ε₂, with the free electrons' part, is 0.45.", "For light polarised along a, the ε₂ of the transitions between bands is already over 1 at 0.3 eV, the lowest energy that is looked at, so no onset is given. A clear window, in which it stays under 1 just above the plasmon, is looked for only where the plasmon lies under 5 eV.", "At 633 nm, depending on the polarisation, it reflects 74% along a, 75% along b and 71% along c, a contrast of 4 points.", "The absorption of a small sphere of it in water has no strong, clear peak between 0.5 and 5 eV, but rises to 180 μm² per μm³ by 5 eV. The sphere's plasmon needs ε₁ near −3.5 and a small ε₂."]}, "run_times": {"this_property": ["r²SCAN single point with independent-particle optics (11 atoms, 320 k-points, 160-point k-mesh for the optics, 130 bands, k·p interpolation between the k-points): 2.3 min on 4 vCPUs (AMD EPYC)."]}}